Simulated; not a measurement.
{"material": "amorphous Ga₀.₆Ti₀.₄O₁.₇ on monolayer WSe₂", "family": "amorphous insulators on monolayer channels", "design": {"channel": "WSe2", "host": "Ga", "guest": "Ti", "share": 0.4, "nitrogen": 0}, "what": "one periodic stack of amorphous Ga₀.₆Ti₀.₄O₁.₇ and monolayer WSe₂, with two interfaces", "formula": "Ga30Ti20W12H8O89Se24", "method": "A stack is periodic, with one perfect trigonal prismatic sheet of 12 formula units between the two faces of a film of the insulator. The film was melted and quenched alone by the learned potential PET-MAD, with every mass set to 25 u, and four hydrogens on each face, which extra anions balance (two H₂O in an oxide). Restraints kept it within 21 Å, the anions apart, and each hydrogen on an anion near its face. That potential, with D3's dispersion, laid the sheet on the film and set the stack's height. Then r²SCAN+rVV10 relaxed its atoms for up to about eight steps at Γ, and r²SCAN at one other k-point lined up the sheet and the film's middle by the potentials at their atoms. The insulator's edges are medians over 6 cells of the glass alone, which PET-MAD quenched and r²SCAN relaxed. They are from PBE0 with 1/ε∞ of exact exchange, in one snapshot of PET-MAD's zero-point and 300 K vibrations. The sheet is cut from the 2H crystal, as r²SCAN+rVV10 relaxes that. Its edges are the free sheet's in HSE06, each moved as spin–orbit coupling moves r²SCAN's. The code is our DFT code, but for the crystal, the spin–orbit shifts and the glass's ε∞, which are VASP's.", "check_against_measurements": {"summary": "This method failed its check, against 20 barriers for holes by photoemission on MoS₂ and WS₂ of one or more layers. A change of insulator was 1.31 eV off (root mean square), where 0.5 was allowed and predicting no change gives 1.28. The values were 1.0 eV off, and the worst, one each of TiO₂ and ZnO, 2.5 eV. Three changes of channel on silica were 0.95 eV off, against 0.57. Six conduction edges by internal photoemission were from 0.4 eV too low to 1.4 eV too high. These figures are from before hydrogen was tethered to the anions in the melt. The channel's gap, which the barrier for electrons subtracts, is unchecked, as are the density, the permittivity and the bonds.", "properties": {}}, "caveats": ["The barriers rest on the dipoles of the film's faces, which the potential and the assumed amount of hydrogen set, and the standard errors leave that out. The potential feels no long-range field, and nothing keeps a film unpolarised. So a stack's barriers are for the film's middle, between faces whose own can differ by 2 eV. An insulator that is grown on a sheet may meet it quite differently, and its screening of the sheet's gap isn't included.", "A stack has a gap if r²SCAN gives it over 0.3 eV at its one k-point. The others are averaged in, and the mean is unsound if they are the majority.", "By our own rule, a cell is partly crystallised if its cations' strongest Bragg peak is over half a perfect crystal's. Glassy ones have 0.15 to 0.4 of it, and some lie between.", "The hybrid's gaps of these glasses can miss those of real films by about 2 eV either way. Silica's is 9.9 eV against a measured 8.9 (Afanas'ev and Stesmans, 2000).", "The quick quench leaves defects in some films, such as molecules of water, or silicon with under four anions."], "this_stack": {"electron_barrier_ev": 0.23, "hole_barrier_ev": 3.573, "r2scan_gap_at_one_k_point_ev": 1.296}, "mean_of_all_stacks": {"electron_barrier_ev": 0.249, "hole_barrier_ev": 3.554, "percent_with_a_gap": 100.0}, "partly_crystallised": false, "strongest_bragg_peak_of_the_cations": 0.231, "closest_pair_across_without_hydrogen": {"atoms": "Se–O", "angstrom": 3.03}, "hydrogens_on_no_anion": 0, "oxygens_with_two_or_more_hydrogens": 0, "quench_ps": 15.0, "structure_from_learned_potential": {"lattice_angstrom": [[11.424, 0.0, 0.0], [-5.712, 9.894, 0.0], [0.0, 0.0, 24.789]], "sites_fractional": [["W", 0.1376, 0.6705, 0.0639], ["Se", 0.8042, 0.3382, 0.9963], ["Se", 0.8045, 0.3374, 0.1303], ["W", 0.3038, 0.004, 0.0631], ["Se", 0.9713, 0.6708, 0.9966], ["Se", 0.9712, 0.6713, 0.131], ["W", 0.1381, 0.1717, 0.0631], ["Se", 0.8042, 0.8369, 0.9967], ["Se", 0.8048, 0.8383, 0.1306], ["W", 0.3047, 0.5047, 0.0637], ["Se", 0.9712, 0.171, 0.996], ["Se", 0.9712, 0.1726, 0.1294], ["W", 0.4707, 0.8368, 0.0637], ["Se", 0.1391, 0.5055, 0.9962], ["Se", 0.1376, 0.504, 0.1307], ["W", 0.4709, 0.3388, 0.0635], ["Se", 0.1373, 0.0039, 0.9961], ["Se", 0.138, 0.0051, 0.1302], ["W", 0.6373, 0.671, 0.0643], ["Se", 0.3048, 0.3385, 0.9961], ["Se", 0.304, 0.3375, 0.1307], ["W", 0.8047, 0.0042, 0.0634], ["Se", 0.4716, 0.671, 0.9966], ["Se", 0.4707, 0.6714, 0.1312], ["W", 0.6381, 0.1713, 0.0634], ["Se", 0.3037, 0.8361, 0.997], ["Se", 0.3046, 0.8385, 0.1306], ["W", 0.8048, 0.5048, 0.0639], ["Se", 0.4716, 0.1719, 0.9964], ["Se", 0.4705, 0.1711, 0.1294], ["W", 0.9712, 0.8376, 0.0636], ["Se", 0.6378, 0.5057, 0.9976], ["Se", 0.6379, 0.5041, 0.1312], ["W", 0.9718, 0.3391, 0.0629], ["Se", 0.6376, 0.0036, 0.9965], ["Se", 0.638, 0.0045, 0.1302], ["Ga", 0.6272, 0.4765, 0.7017], ["Ti", 0.4492, 0.7956, 0.5589], ["Ga", 0.9992, 0.2557, 0.3854], ["O", 0.9455, 0.1264, 0.5476], ["Ga", 0.9385, 0.6813, 0.3256], ["Ti", 0.5561, 0.9878, 0.475], ["Ti", 0.7667, 0.0768, 0.5953], ["Ti", 0.067, 0.9925, 0.3767], ["O", 0.3815, 0.4829, 0.6007], ["O", 0.0193, 0.4977, 0.6822], ["O", 0.8359, 0.0759, 0.819], ["O", 0.0082, 0.1242, 0.3441], ["Ti", 0.9363, 0.023, 0.478], ["Ga", 0.2658, 0.8093, 0.7054], ["Ti", 0.3227, 0.9444, 0.8327], ["O", 0.882, 0.6828, 0.4697], ["O", 0.6002, 0.4966, 0.7792], ["O", 0.6899, 0.4575, 0.887], ["O", 0.3381, 0.2703, 0.6538], ["Ti", 0.5687, 0.3084, 0.4721], ["O", 0.5603, 0.6066, 0.7003], ["Ga", 0.0498, 0.8334, 0.4887], ["O", 0.2465, 0.2237, 0.5546], ["O", 0.3087, 0.3746, 0.4147], ["O", 0.5316, 0.0827, 0.336], ["O", 0.6752, 0.033, 0.4228], ["O", 0.3771, 0.547, 0.8086], ["O", 0.3466, 0.0041, 0.6825], ["O", 0.32, 0.0966, 0.8238], ["O", 0.4489, 0.206, 0.4167], ["O", 0.9345, 0.4201, 0.4671], ["Ga", 0.2168, 0.4551, 0.5743], ["Ga", 0.9741, 0.5031, 0.7563], ["O", 0.3716, 0.9005, 0.5688], ["O", 0.4028, 0.9583, 0.4369], ["Ga", 0.7259, 0.7909, 0.5807], ["O", 0.0735, 0.0756, 0.6495], ["O", 0.6333, 0.9812, 0.5476], ["O", 0.9118, 0.5841, 0.8069], ["Ti", 0.9424, 0.3705, 0.6334], ["Ti", 0.9201, 0.9284, 0.6749], ["O", 0.1552, 0.7668, 0.6411], ["O", 0.5574, 0.2804, 0.7148], ["O", 0.1232, 0.4276, 0.3644], ["O", 0.2819, 0.4572, 0.7078], ["Ti", 0.374, 0.0265, 0.3773], ["Ga", 0.5325, 0.8841, 0.7463], ["O", 0.5509, 0.748, 0.6041], ["O", 0.0578, 0.2546, 0.7422], ["O", 0.6869, 0.6362, 0.5439], ["O", 0.4427, 0.9698, 0.8866], ["O", 0.9788, 0.3024, 0.2612], ["Ga", 0.6774, 0.2189, 0.6961], ["Ga", 0.5648, 0.0158, 0.2666], ["O", 0.8493, 0.9802, 0.7293], ["O", 0.7677, 0.3506, 0.6384], ["O", 0.7737, 0.8711, 0.5073], ["O", 0.1227, 0.1195, 0.4479], ["O", 0.7284, 0.0409, 0.2994], ["O", 0.6956, 0.4358, 0.4194], ["Ga", 0.4308, 0.034, 0.6163], ["O", 0.168, 0.3825, 0.505], ["O", 0.9374, 0.1883, 0.4525], ["O", 0.279, 0.8427, 0.3454], ["Ga", 0.909, 0.113, 0.2814], ["O", 0.256, 0.1004, 0.3508], ["O", 0.3754, 0.8843, 0.7724], ["O", 0.8642, 0.2859, 0.3558], ["O", 0.8341, 0.3102, 0.7513], ["O", 0.1419, 0.8893, 0.4233], ["O", 0.1259, 0.7371, 0.5145], ["O", 0.2369, 0.1815, 0.7397], ["O", 0.9004, 0.5289, 0.2879], ["O", 0.1923, 0.2815, 0.837], ["O", 0.9516, 0.0267, 0.2316], ["O", 0.4798, 0.2037, 0.5905], ["O", 0.1069, 0.3247, 0.6265], ["Ti", 0.9717, 0.3189, 0.5082], ["Ga", 0.1743, 0.1202, 0.8075], ["O", 0.6189, 0.808, 0.7858], ["O", 0.4067, 0.76, 0.6935], ["O", 0.8175, 0.5599, 0.7047], ["O", 0.6566, 0.0643, 0.7368], ["Ga", 0.5385, 0.6207, 0.7743], ["O", 0.2414, 0.6396, 0.4336], ["Ti", 0.4299, 0.345, 0.5889], ["Ti", 0.0042, 0.7819, 0.7935], ["Ga", 0.3262, 0.7367, 0.301], ["O", 0.9064, 0.9127, 0.4183], ["Ga", 0.8223, 0.9051, 0.7993], ["O", 0.0042, 0.617, 0.3829], ["O", 0.8174, 0.7418, 0.8173], ["Ga", 0.7284, 0.7079, 0.4731], ["O", 0.4418, 0.8471, 0.2511], ["Ga", 0.0802, 0.0991, 0.5767], ["O", 0.0148, 0.9643, 0.8137], ["O", 0.5974, 0.6286, 0.4243], ["Ga", 0.7055, 0.1262, 0.3607], ["O", 0.4729, 0.7971, 0.4892], ["Ga", 0.4356, 0.6188, 0.6575], ["Ti", 0.1829, 0.2802, 0.6836], ["O", 0.0915, 0.713, 0.739], ["O", 0.9877, 0.8437, 0.7196], ["Ti", 0.2931, 0.5387, 0.3977], ["Ti", 0.1217, 0.666, 0.5781], ["Ga", 0.7548, 0.5429, 0.5792], ["Ti", 0.8652, 0.1649, 0.7421], ["Ti", 0.9614, 0.6916, 0.6715], ["O", 0.7109, 0.4082, 0.5291], ["O", 0.8002, 0.9472, 0.6226], ["Ti", 0.0071, 0.4616, 0.3083], ["O", 0.8541, 0.7666, 0.6347], ["Ga", 0.6634, 0.2559, 0.5727], ["O", 0.8254, 0.2475, 0.5599], ["O", 0.498, 0.4049, 0.33], ["Ga", 0.6199, 0.5244, 0.3754], ["Ti", 0.2138, 0.4294, 0.7822], ["Ga", 0.373, 0.1706, 0.7064], ["O", 0.3834, 0.6415, 0.3434], ["O", 0.7672, 0.6604, 0.3371], ["O", 0.0181, 0.8659, 0.3242], ["O", 0.6163, 0.0978, 0.6311], ["O", 0.6131, 0.1634, 0.2258], ["O", 0.042, 0.4667, 0.5692], ["O", 0.4527, 0.3545, 0.505], ["O", 0.603, 0.4596, 0.625], ["O", 0.5856, 0.1645, 0.4991], ["Ga", 0.2561, 0.2811, 0.4819], ["Ga", 0.7417, 0.5503, 0.8251], ["Ga", 0.3661, 0.28, 0.3703], ["O", 0.1091, 0.4953, 0.7946], ["O", 0.2807, 0.6416, 0.5823], ["O", 0.1582, 0.5933, 0.2814], ["O", 0.0264, 0.9505, 0.5302], ["Ga", 0.1835, 0.7502, 0.4081], ["O", 0.8627, 0.1881, 0.6641], ["O", 0.1421, 0.8264, 0.8406], ["O", 0.9336, 0.6126, 0.5982], ["Ga", 0.8765, 0.5299, 0.4403], ["H", 0.7794, 0.7458, 0.35], ["H", 0.9823, 0.9726, 0.2503], ["H", 0.6137, 0.2329, 0.248], ["H", 0.0411, 0.3277, 0.2313], ["H", 0.4765, 0.0505, 0.9083], ["H", 0.7602, 0.0708, 0.8382], ["H", 0.7686, 0.463, 0.9036], ["H", 0.267, 0.3222, 0.862]]}, "structure_after_r2scan": {"lattice_angstrom": [[11.424, 0.0, 0.0], [-5.712, 9.894, 0.0], [0.0, 0.0, 24.789]], "sites_fractional": [["W", 0.1056, 0.6708, 0.0627], ["Se", 0.7728, 0.3377, 0.9952], ["Se", 0.7732, 0.3383, 0.1296], ["W", 0.2727, 0.0038, 0.0619], ["Se", 0.9392, 0.6707, 0.9949], ["Se", 0.9389, 0.6711, 0.13], ["W", 0.1062, 0.1707, 0.0621], ["Se", 0.7723, 0.8371, 0.995], ["Se", 0.7729, 0.837, 0.13], ["W", 0.273, 0.5045, 0.0623], ["Se", 0.9393, 0.1707, 0.9948], ["Se", 0.9402, 0.1721, 0.1292], ["W", 0.4385, 0.8365, 0.0627], ["Se", 0.1064, 0.505, 0.9949], ["Se", 0.106, 0.5039, 0.1298], ["W", 0.4392, 0.3377, 0.0623], ["Se", 0.106, 0.0039, 0.9945], ["Se", 0.107, 0.0042, 0.1293], ["W", 0.6054, 0.6712, 0.0628], ["Se", 0.2729, 0.3379, 0.9947], ["Se", 0.2724, 0.3372, 0.1296], ["W", 0.7738, 0.0038, 0.0627], ["Se", 0.4394, 0.6712, 0.9949], ["Se", 0.4386, 0.6706, 0.1303], ["W", 0.6064, 0.1714, 0.0627], ["Se", 0.2716, 0.8358, 0.9952], ["Se", 0.2724, 0.8378, 0.1301], ["W", 0.7723, 0.5046, 0.0624], ["Se", 0.44, 0.1713, 0.9948], ["Se", 0.4389, 0.1706, 0.1294], ["W", 0.9394, 0.8375, 0.0623], ["Se", 0.6051, 0.5054, 0.9955], ["Se", 0.6055, 0.504, 0.1301], ["W", 0.9396, 0.3381, 0.0621], ["Se", 0.6071, 0.0038, 0.9961], ["Se", 0.6063, 0.0037, 0.1296], ["Ga", 0.6382, 0.4781, 0.7024], ["Ti", 0.4594, 0.798, 0.5581], ["Ga", 0.0035, 0.2545, 0.3851], ["O", 0.9555, 0.1275, 0.5481], ["Ga", 0.9454, 0.6801, 0.3255], ["Ti", 0.5652, 0.9894, 0.4744], ["Ti", 0.7768, 0.0779, 0.595], ["Ti", 0.0732, 0.9934, 0.3754], ["O", 0.3904, 0.4838, 0.6023], ["O", 0.0316, 0.4982, 0.6827], ["O", 0.8477, 0.0758, 0.8186], ["O", 0.0108, 0.1217, 0.3439], ["Ti", 0.9487, 0.0267, 0.4781], ["Ga", 0.2756, 0.8088, 0.7058], ["Ti", 0.3301, 0.9406, 0.833], ["O", 0.8917, 0.6848, 0.4711], ["O", 0.6103, 0.4976, 0.779], ["O", 0.6897, 0.4512, 0.8867], ["O", 0.3467, 0.2694, 0.6545], ["Ti", 0.5771, 0.3086, 0.4727], ["O", 0.5696, 0.6074, 0.7005], ["Ga", 0.0603, 0.836, 0.489], ["O", 0.2566, 0.2262, 0.5553], ["O", 0.3185, 0.3775, 0.4155], ["O", 0.5348, 0.0835, 0.3368], ["O", 0.6827, 0.0337, 0.4216], ["O", 0.3853, 0.5497, 0.8084], ["O", 0.354, 0.0044, 0.6826], ["O", 0.3275, 0.0922, 0.8222], ["O", 0.4544, 0.2064, 0.4187], ["O", 0.9434, 0.4223, 0.468], ["Ga", 0.2265, 0.4563, 0.5751], ["Ga", 0.9829, 0.504, 0.7564], ["O", 0.3826, 0.9032, 0.5683], ["O", 0.4116, 0.96, 0.4375], ["Ga", 0.736, 0.7931, 0.5802], ["O", 0.0818, 0.0751, 0.6498], ["O", 0.6432, 0.9818, 0.5476], ["O", 0.9183, 0.583, 0.8063], ["Ti", 0.9533, 0.3706, 0.6343], ["Ti", 0.9286, 0.9285, 0.6753], ["O", 0.1648, 0.7659, 0.6414], ["O", 0.5665, 0.281, 0.7145], ["O", 0.1287, 0.4258, 0.364], ["O", 0.2895, 0.455, 0.7096], ["Ti", 0.3781, 0.024, 0.3776], ["Ga", 0.5421, 0.8837, 0.7467], ["O", 0.5607, 0.7496, 0.6034], ["O", 0.0644, 0.2527, 0.7417], ["O", 0.6949, 0.6374, 0.544], ["O", 0.4462, 0.9625, 0.8869], ["O", 0.984, 0.3003, 0.2605], ["Ga", 0.6861, 0.2191, 0.6962], ["Ga", 0.5685, 0.0195, 0.2648], ["O", 0.8569, 0.9792, 0.7299], ["O", 0.7785, 0.3508, 0.6389], ["O", 0.7846, 0.8736, 0.5075], ["O", 0.1324, 0.1229, 0.4488], ["O", 0.733, 0.0456, 0.2976], ["O", 0.7036, 0.4366, 0.4204], ["Ga", 0.4392, 0.0352, 0.6167], ["O", 0.1773, 0.384, 0.5059], ["O", 0.9452, 0.1895, 0.4529], ["O", 0.2859, 0.842, 0.3463], ["Ga", 0.9133, 0.1119, 0.28], ["O", 0.2623, 0.1014, 0.3514], ["O", 0.3845, 0.8833, 0.7719], ["O", 0.8701, 0.2874, 0.3565], ["O", 0.8432, 0.3094, 0.7504], ["O", 0.151, 0.8914, 0.4234], ["O", 0.1353, 0.7384, 0.5146], ["O", 0.2452, 0.1826, 0.7405], ["O", 0.9071, 0.5272, 0.2888], ["O", 0.1957, 0.2773, 0.8372], ["O", 0.9509, 0.0219, 0.2307], ["O", 0.4885, 0.205, 0.5905], ["O", 0.116, 0.3246, 0.6266], ["Ti", 0.981, 0.3203, 0.5083], ["Ga", 0.1827, 0.1183, 0.8084], ["O", 0.6282, 0.8073, 0.7857], ["O", 0.4171, 0.7602, 0.693], ["O", 0.8284, 0.5595, 0.7043], ["O", 0.6656, 0.0635, 0.7359], ["Ga", 0.5468, 0.6197, 0.7746], ["O", 0.2473, 0.6388, 0.4339], ["Ti", 0.4401, 0.346, 0.5899], ["Ti", 0.0117, 0.7812, 0.7937], ["Ga", 0.3333, 0.7365, 0.3006], ["O", 0.9169, 0.9141, 0.4194], ["Ga", 0.8297, 0.9036, 0.8004], ["O", 0.01, 0.6191, 0.3841], ["O", 0.825, 0.7403, 0.8174], ["Ga", 0.7387, 0.7107, 0.4733], ["O", 0.4476, 0.8493, 0.2515], ["Ga", 0.0904, 0.1009, 0.5773], ["O", 0.0229, 0.9618, 0.8128], ["O", 0.6075, 0.6306, 0.4247], ["Ga", 0.71, 0.1277, 0.3594], ["O", 0.4837, 0.799, 0.4883], ["Ga", 0.4482, 0.6228, 0.6571], ["Ti", 0.192, 0.2807, 0.6846], ["O", 0.1001, 0.7131, 0.7387], ["O", 0.996, 0.8436, 0.7195], ["Ti", 0.2979, 0.5374, 0.3972], ["Ti", 0.1303, 0.6658, 0.5782], ["Ga", 0.7643, 0.5454, 0.5792], ["Ti", 0.873, 0.1634, 0.7425], ["Ti", 0.9715, 0.6931, 0.6713], ["O", 0.7197, 0.4091, 0.53], ["O", 0.8094, 0.9479, 0.6226], ["Ti", 0.0132, 0.4584, 0.3069], ["O", 0.8631, 0.7666, 0.6348], ["Ga", 0.6733, 0.2572, 0.5734], ["O", 0.8344, 0.2479, 0.5594], ["O", 0.506, 0.4039, 0.3311], ["Ga", 0.6276, 0.5249, 0.376], ["Ti", 0.2222, 0.4284, 0.7836], ["Ga", 0.3816, 0.1705, 0.7078], ["O", 0.3895, 0.6404, 0.3435], ["O", 0.7737, 0.6588, 0.3365], ["O", 0.0249, 0.865, 0.3246], ["O", 0.6247, 0.0991, 0.6306], ["O", 0.6079, 0.1673, 0.2265], ["O", 0.0512, 0.4672, 0.57], ["O", 0.463, 0.3574, 0.5065], ["O", 0.6132, 0.4608, 0.6255], ["O", 0.5959, 0.1657, 0.4997], ["Ga", 0.2669, 0.2842, 0.4827], ["Ga", 0.7491, 0.5491, 0.8268], ["Ga", 0.3734, 0.2798, 0.3714], ["O", 0.1151, 0.4922, 0.7949], ["O", 0.2902, 0.643, 0.5818], ["O", 0.165, 0.5934, 0.2826], ["O", 0.037, 0.9524, 0.5309], ["Ga", 0.1892, 0.7494, 0.4087], ["O", 0.8706, 0.1866, 0.6638], ["O", 0.1499, 0.8234, 0.8399], ["O", 0.943, 0.6142, 0.5981], ["Ga", 0.8844, 0.5314, 0.4414], ["H", 0.7844, 0.7452, 0.3472], ["H", 0.9866, 0.9706, 0.2482], ["H", 0.6092, 0.2368, 0.2491], ["H", 0.0343, 0.3233, 0.227], ["H", 0.485, 0.0384, 0.9114], ["H", 0.7963, 0.0872, 0.8469], ["H", 0.7634, 0.4513, 0.9057], ["H", 0.2488, 0.3104, 0.8698]]}, "definitions": "The barrier for holes is the channel's valence edge less the insulator's, and that for electrons is the insulator's conduction edge less the channel's. By our own rule, the glass's valence edge passes over one filled level for every 20 anions, which in oxides usually puts it 0.2 to 0.7 eV under the highest, and with nitrogen can put it further. Its conduction edge passes over up to as many empty levels that are spread over fewer than ten atoms.", "run_times": ["r²SCAN and HSE06 on the channel in our DFT code, 2 runs (3 to 12 atoms): 24 to 45 s each on 16 vCPUs (AMD EPYC, Intel Xeon).", "melt, quench and vibrations of the glass with PET-MAD, 6 runs (116 atoms): 2,229 to 3,043 s each on 4 vCPUs (AMD EPYC).", "r²SCAN relaxation of the glass in our DFT code, 6 runs (116 atoms): 221 to 448 s each on 16 vCPUs (AMD EPYC).", "levels of the glass in our DFT code, once with HSE06 and twice with dielectric-dependent PBE0, 6 runs (116 atoms): 527 to 951 s each on 16 vCPUs (AMD EPYC, Intel Xeon).", "melt and quench of the film with PET-MAD, 16 runs (147 atoms): 1,095 to 5,265 s each on 4 vCPUs (AMD EPYC, Intel Xeon).", "relaxation of the sheet on the film with PET-MAD and D3, 16 runs (183 atoms): 230 to 842 s each on 4 vCPUs (AMD EPYC, Intel Xeon).", "r²SCAN+rVV10 relaxation of the stack in our DFT code, 16 runs (183 atoms): 98 to 645 s each on 16 vCPUs (AMD EPYC, Intel Xeon)."]}